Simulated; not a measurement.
{"material": "amorphous C₈₁H₁₉ at 2.206 g/cm³", "nominal_atomic_percent": {"C": 81.0, "H": 19.0}, "how_its_cells_were_made": "Learned potentials (NEPs) cooled 6 melts of about 116 atoms (starting temperature 4000 K) at 35 to 560 K/ps, at the stated density. Of several coolings of each, the amorphous one of lowest energy was annealed by the learned potential PET-MAD. The amorphous ones were 6 from NEP89. VASP, in r²SCAN+rVV10 without spin, then relaxed each glass's atoms at 0 K. Springs hindered gas molecules from forming while it was hot. The density is an input. So fast a quench leaves far more dangling bonds than a real film has, and the composition may really crystallise or unmix.", "cell": "Number 3 of 6. One cell's values scatter about the glass's.", "atoms_in_the_cell": {"C": 94, "H": 22}, "structure": {"method": "A learned potential's quench, last relaxed in r²SCAN+rVV10 by our DFT code.", "cubic_cell_side_angstrom": 9.534, "positions_angstrom": {"C": [[4.45, 4.28, 5.81], [6.41, 0.89, 6.1], [6.26, 2.0, 0.07], [2.17, 8.83, 5.97], [2.9, 3.51, 2.2], [4.13, 7.7, 6.96], [8.23, 5.84, 9.19], [1.5, 0.53, 6.26], [5.33, 4.71, 2.39], [2.69, 6.07, 5.58], [9.42, 8.48, 6.12], [4.21, 5.09, 8.63], [7.24, 4.69, 4.14], [9.51, 5.05, 1.61], [1.24, 6.8, 2.85], [5.33, 4.07, 1.06], [0.06, 5.81, 5.07], [8.27, 7.76, 5.92], [5.17, 0.23, 1.49], [6.59, 9.09, 9.4], [5.12, 0.03, 2.83], [4.11, 4.01, 3.06], [4.03, 9.19, 3.69], [5.78, 0.31, 4.99], [0.91, 2.28, 3.85], [0.15, 0.32, 6.46], [3.09, 6.59, 7.01], [7.37, 3.57, 1.91], [2.09, 8.75, 9.32], [6.42, 0.71, 0.81], [3.03, 5.48, 8.03], [1.82, 4.81, 8.42], [0.16, 7.73, 2.9], [7.69, 4.2, 7.55], [1.87, 1.47, 3.13], [1.02, 3.64, 3.99], [1.01, 2.74, 0.13], [6.27, 0.29, 3.67], [7.29, 6.84, 8.95], [0.0, 4.43, 4.61], [1.04, 5.43, 2.49], [8.8, 1.26, 0.96], [8.91, 8.4, 0.36], [7.14, 5.98, 4.72], [1.72, 1.64, 9.23], [8.72, 1.34, 6.93], [5.93, 1.92, 8.29], [1.65, 7.54, 0.24], [8.75, 3.7, 1.55], [6.66, 4.28, 2.94], [2.74, 8.65, 3.27], [2.49, 7.29, 3.3], [0.37, 9.07, 3.2], [4.16, 4.35, 0.27], [5.86, 6.64, 4.76], [1.85, 3.96, 9.51], [5.57, 5.37, 8.17], [5.89, 0.72, 7.49], [8.32, 6.48, 5.31], [8.16, 2.39, 4.79], [1.25, 0.34, 9.41], [3.4, 6.4, 4.1], [0.53, 4.94, 7.69], [7.59, 0.82, 1.71], [4.6, 3.08, 6.62], [2.76, 2.06, 2.32], [7.54, 0.45, 3.04], [1.14, 7.86, 5.83], [0.27, 7.34, 0.48], [5.55, 3.08, 7.56], [9.33, 2.59, 0.86], [6.31, 4.29, 7.83], [4.41, 9.35, 5.02], [3.07, 4.61, 5.35], [4.86, 6.58, 3.85], [8.89, 0.45, 3.63], [7.58, 1.61, 5.91], [5.34, 7.78, 7.73], [9.18, 6.04, 0.7], [9.24, 1.66, 4.21], [9.46, 0.19, 0.36], [3.63, 8.72, 6.08], [5.18, 6.23, 2.43], [1.69, 0.03, 3.17], [8.64, 4.87, 8.23], [5.85, 9.04, 8.17], [1.93, 4.4, 3.11], [1.24, 6.52, 5.42], [6.32, 3.17, 0.91], [2.96, 3.97, 0.81], [3.16, 4.87, 3.87], [6.08, 6.68, 8.23], [8.26, 3.81, 4.62], [7.54, 8.11, 0.06]], "H": [[7.3, 8.2, 6.09], [9.3, 2.24, 7.16], [2.7, 1.79, 8.8], [2.0, 1.47, 6.42], [5.12, 4.12, 4.96], [2.23, 7.18, 7.34], [4.37, 6.55, 1.76], [4.89, 5.13, 6.3], [0.55, 4.26, 6.84], [6.1, 6.7, 2.09], [7.96, 3.46, 6.83], [8.25, 1.03, 7.86], [2.36, 3.85, 5.67], [4.06, 2.17, 6.37], [4.5, 3.15, 3.62], [5.61, 7.05, 5.72], [4.32, 0.02, 0.85], [2.34, 6.72, 0.38], [3.4, 1.48, 1.69], [0.53, 5.94, 7.27], [8.68, 7.36, 2.82], [3.11, 8.88, 8.97]]}}, "density": {"method": "It's an input.", "g_per_cm3": 2.21}, "pressure": {"method": "The static pressure at that density, in r²SCAN+rVV10 by our DFT code.", "known_error": "It was within 1.5 GPa of VASP's in 19 films. It depends on the quench, and isn't a prediction of a deposited film's stress.", "gpa": 6.8}, "thermal_conductivity": {"method": "Calculated by the harmonic theory of Allen and Feldman, in r²SCAN+rVV10 without spin, by our plane-wave PAW DFT code. That relaxed the cell's atoms again at its volume, to 0.003 eV/Å, and found its force constants by perturbation theory, at 500 eV and the k-point (¼, ¼, ¼). They were interpolated to 4×4×4 wavevectors. The long-ranged forces of the Born charges are left out in this cell, where the filled and empty levels at that k-point, which may be a defect's, lie within 0.5 eV, and the levels there are smeared by 0.05 eV. A mode's diffusivity sums its couplings to the others by the heat flux, and we gave that sum's delta function a Gaussian's standard deviation of 2.6 meV, which is four spacings of the lower half of the modes. The modes have Bose–Einstein statistics, and the structure is frozen at every temperature. Anharmonicity, the long free paths of sound waves, any electrons' heat and a film's interfaces are left out.", "known_error": "It failed its check, and can read far too low. For 17 films of silicon nitride, silicon and carbon at room temperature, it gave a median 0.7 of the measured value, and 0.4 to 1.0 for eight in ten. It told them apart no better than one constant does. Hydrogenated silicon came out at a third of the measured value, and a bulk diamond-like carbon at under a tenth. Three carbon films read 0.8 to 1.5 at room temperature, and 0.4 to 0.9 at 100 K.", "cautions": ["Some of these results are doubtful; see the notes after them."], "at_300_k_w_per_m_k": 1.54, "along_x_y_and_z_at_300_k_w_per_m_k": [1.78, 1.73, 1.09], "by_temperature_w_per_m_k": {"100 K": 0.408, "150 K": 0.717, "200 K": 1.02, "250 K": 1.3, "300 K": 1.54, "400 K": 1.91, "500 K": 2.16, "600 K": 2.34}, "notes_on_the_results": {"cautions": ["In this cell, halving or doubling the Gaussian changes the value at 100 K by 19%."]}}, "run_times": ["r²SCAN+rVV10 relaxation, perturbation theory and Allen–Feldman sums in our DFT code (116 atoms): 427 s on 16 vCPUs (AMD EPYC)."]}